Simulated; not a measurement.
{"formula": "Bi4InS7", "space_group": "Cm", "property": "plasma frequency and Fermi velocity", "method": {"name": "r²SCAN+rVV10", "program": "The DFT code and BoltzTraP2 26.3.1", "known_error": "In our tests on 28 metals, its plasma frequencies missed the measured ones by 13% in the median and were mostly too high, most of all in the magnets Fe and FeSn, at 1.7 and 2.6 times the measured."}, "notes": ["BoltzTraP2 interpolated the bands from 614 irreducible k-points. The sums over the Fermi surface are at 300 K, without spin–orbit coupling. The plasma frequency is Drude's, unscreened. All electrons are taken to have one mean free path λ, which isn't calculated. Correlations that make electrons heavier are left out."], "caution": "The crystal's structure or ground state is in some doubt; see the notes after the results.", "structure": {"cell": {"a": 13.053, "b": 4.005, "c": 11.845, "beta": 106.65}, "sites": [["Bi", "2a", 0, 0, 0], ["Bi", "2a", 0.1371, 0, 0.4356], ["Bi", "2a", 0.31, 0, 0.1662], ["Bi", "2a", 0.6808, 0, 0.7956], ["In", "2a", 0.8965, 0, 0.5655], ["S", "2a", 0.0381, 0, 0.7762], ["S", "2a", 0.2925, 0, 0.6407], ["S", "2a", 0.3421, 0, 0.9469], ["S", "2a", 0.5211, 0, 0.5226], ["S", "2a", 0.6606, 0, 0.0318], ["S", "2a", 0.7522, 0, 0.3614], ["S", "2a", 0.9603, 0, 0.2151]], "relaxed_in": "r²SCAN+rVV10", "starting_structure": "a calculated one from the Alexandria database"}, "values": {"plasma_frequency_eV": 2.12, "rms_fermi_velocity_1e5_m_per_s": 3.38, "resistivity_times_mean_free_path_1e-16_ohm_m2": 39.4, "lowest_plasma_frequency_eV": 1.57, "highest_plasma_frequency_eV": 2.47, "resistivity_times_mean_free_path_along_best_axis_1e-16_ohm_m2": 30.1, "resistivity_times_mean_free_path_along_worst_axis_1e-16_ohm_m2": 66.7}, "ground_state": {"method": "r²SCAN+rVV10", "program": "dft", "energy_above_hull_meV_per_atom": 76, "magnetic_order": "none"}, "notes_on_the_results": {"notes": ["The plasma frequency is 2.47 eV along b, 2.22 at 28° from a and 1.57 at 28° from the normal to the ab plane, with a root mean square of 2.12.", "The resistivity times λ is 30.1 × 10⁻¹⁶ Ω m² along b, 35.7 at 33° from a and 66.7 at 33° from the normal to the ab plane, with a harmonic mean of 39.4.", "The remaining notes are on the crystal's structure and ground state.", "The crystal's relaxation moved far from the starting structure.", "The ground state's Fermi level lies about 0.6 eV above a gap of about 1.1 eV, with 1 electron between them for every 12 atoms."]}, "run_times": {"this_property": ["r²SCAN+rVV10 single point with band energies, 5 runs (12 atoms, 160 k-points): from 15 s (bands at 82 k-points) to 44 s (bands at 614 k-points) on 16 vCPUs (AMD EPYC), summing to 2.5 min.", "BoltzTraP2, band interpolation and Boltzmann transport, 3 runs (12 atoms, 4 bands): from 2 s (82 irreducible k-points) to 3 s (614 irreducible k-points) on 4 vCPUs (AMD EPYC), summing to 8 s.", "Together these used 41 vCPU-minutes."]}}